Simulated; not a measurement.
{"formula": "Ba4LaPt3O12", "space_group": "C2/m", "property": "magnetic moments under pressure", "method": {"name": "r²SCAN, from cells of slightly less and more volume with the shape and atoms relaxed, at 0 K", "program": "dft", "known_error": "In our tests of r²SCAN on three strongly magnetic metals, the net moment's fall with pressure was within 12% of the measured one in two of them, but three times too small in YFe₂, and in 29 crystals whose d ln m/d ln V was 1 or more, another meta-GGA found no magnetic order in half, and typically differed by a factor of two in the rest."}, "notes": ["The values leave out spin–orbit coupling.", "The remaining notes are on the crystal's structure and ground state.", "Without a U, r²SCAN can turn an insulating oxide or halide with moments into a metal.", "r²SCAN can give a metal moments that are too large, or that the real one lacks, and can choose the wrong order."], "caution": "The crystal's structure or ground state is in some doubt; see the notes after the results.", "values": {"log_moment_slope_with_log_volume": 0.33, "hydrostatic_bulk_modulus_GPa": 100}, "structure": {"cell": {"a": 10.289, "b": 5.899, "c": 11.333, "beta": 113.87}, "sites": [["Ba", "4i", 0.1325, 0, 0.3771], ["Ba", "4i", 0.2673, 0, 0.8532], ["La", "2a", 0, 0, 0], ["Pt", "2d", 0, 0.5, 0.5], ["Pt", "4i", 0.4392, 0, 0.2399], ["O", "4i", 0.2497, 0, 0.0961], ["O", "4i", 0.3737, 0, 0.598], ["O", "8j", 0.0026, 0.2626, 0.1536], ["O", "8j", 0.1094, 0.2786, 0.6439]], "relaxed_in": "r²SCAN", "starting_structure": "a guess, made by putting other elements into another crystal's structure, and relaxing or resizing it with learned potentials"}, "ground_state": {"method": "r²SCAN", "program": "dft", "energy_above_hull_meV_per_atom": 6, "magnetic_order": "ferromagnetic", "kind_of_order_is_decided_in_this_method": false}, "notes_on_the_results": {"notes": ["With 2% less and more volume (steps of 0.02 in ln V), and the shape and atoms relaxed, in the same magnetic order, the pressure changes by +2.10 and −1.92 GPa, which is a bulk modulus of 100 GPa. Each 1% of volume changes a by 0.47%, b by 0.42% and c by 0.23%, and the angles too.", "The integral of the spin density's size, which is 0.05 μB per atom, changes by −0.65% when squeezed and by +0.66% when stretched, so d ln m/d ln V is 0.33. The net moment changes by −0.004 and +0.005 μB per formula unit.", "The remaining notes are on the crystal's structure and ground state.", "The magnetic order is undecided, since a rougher run with opposed spins, which are slight within the atomic spheres, ended near or below parallel spins and wasn't followed up.", "The ground state's Fermi level lies about 0.2 eV below a gap of about 2.3 eV, with 1 hole between them for every 20 atoms. A functional without exact exchange, or a high symmetry, can spread out a carrier that the real crystal traps."]}, "run_times": {"this_property": ["r²SCAN relaxation in a fixed cell, 7 runs (20 atoms, 300 k-points, spin-polarised): from 76 s (3 steps) to 5.3 min (6 steps) on 16 vCPUs, summing to 16 min."]}}